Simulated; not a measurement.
{"formula": "MoCrSi4", "space_group": "C2/m", "property": "orbital make-up of the electronic states", "method": {"name": "r²SCAN, with Löwdin's projections of the states", "program": "our DFT code", "known_error": "In our tests on 61 crystals, our DFT code and VASP agreed within 0.05 eV on a centre and 1 point on a share nine times in ten, but another choice of orbitals often changes a share by 10 to 60% of itself, and typically moves a centre by 0.1 eV, or by 0.3 for an early metal's d and 0.7 for a metal's p."}, "notes": ["Our DFT code projects the states on free atoms' orbitals, made orthogonal by Löwdin's method, and our own script averages over energy, so counts and shares are approximate.", "A shell's centre is the mean energy of the middle 80% of its filled states, over all its element's atoms, and its marks are the means around their 10% and 90% points. Its count includes its share of the bonds, so a formally empty shell has one too.", "Energies are from the Fermi level, and states are counted down to −17 eV. A shell may have gaps between its marks, so its centre is a mean and needn't be a level. Weight in a distant band can pull a mark far out, and the centre too.", "Densities of states are of both spins, and are converged to about 5%, except beside narrow peaks and in dips. Those at the Fermi level are averaged over about 0.1 eV, so beside a steep edge they take in its tail.", "The rest of the states lies in shells that aren't named, such as most elements' outer s, or in no orbital, as between the atoms. Most metals' empty p shells aren't projected on, so their neighbours' counts and shares take in part of that weight.", "The remaining notes are on the crystal's structure and ground state.", "r²SCAN puts the magnetic metals Cr, Fe and Co too low in energy beside many of their compounds, so one that has been made can seem unstable, most of all where that element is among its competing phases."], "values": {"filled_shells": {"Mo 4d": {"electrons_per_atom": 5.7, "centre_eV": -3.13, "lower_mark_eV": -7.7, "upper_mark_eV": -1.0}, "Cr 3d": {"electrons_per_atom": 5.6, "centre_eV": -2.23, "lower_mark_eV": -6.0, "upper_mark_eV": -0.8}, "Si 3p": {"electrons_per_atom": 2.7, "centre_eV": -4.99, "lower_mark_eV": -10.3, "upper_mark_eV": -1.9}}, "states_at_the_fermi_level_per_eV_per_atom": 0.07, "mean_states_per_eV_per_atom_in_ranges_from_the_fermi_level": {"−1.5 to 0 eV": 0.33, "−0.3 to 0 eV": 0.074, "0 to 0.3 eV": 0.065, "0 to 1.5 eV": 0.3}, "shares_at_the_fermi_level_percent": {"Cr 3d": 44, "Mo 4d": 31, "Si 3p": 23, "the rest": 2}, "states_at_the_fermi_level_per_eV_per_atom_of_its_element": {"Mo 4d": 0.13, "Cr 3d": 0.18, "Si 3p": 0.024}}, "structure": {"cell": {"a": 8.271, "b": 3.139, "c": 6.253, "beta": 112.13}, "sites": [["Mo", "2a", 0, 0, 0], ["Cr", "2c", 0, 0, 0.5], ["Si", "4i", 0.3363, 0, 0.6601], ["Si", "4i", 0.3371, 0, 0.1776]], "relaxed_in": "r²SCAN", "starting_structure": "a calculated one from the Alexandria database"}, "ground_state": {"method": "r²SCAN", "program": "our DFT code", "energy_above_hull_meV_per_atom": 24, "magnetic_order": "none"}, "notes_on_the_results": {"notes": ["Within 1.5 eV of the Fermi level the density of states, per eV and atom and averaged over about 0.1 eV, is highest (0.68) at +1.30 eV. Within 1.5 eV of the Fermi level it is lowest (0.062) at +0.20 eV."]}, "run_times": {"this_property": ["Our DFT code, r²SCAN single point with density of states (6 atoms, 864 k-points, 6,348-point k-mesh for the density of states): 24 s on 16 vCPUs (AMD EPYC)."]}}